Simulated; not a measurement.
{"formula": "AgCuMgF6", "space_group": "C2/c", "property": "relaxed structure and formation energy", "method": {"name": "r²SCAN+U (U = 3 eV on Cu)", "program": "dft", "known_error": "On oxides, oxysalts and halides of mono- and divalent Cu in our tests, each left out of the fit of its elements' energies, it missed measured formation enthalpies by 0.02 eV per atom on average. Its competing phases and elements may have used one too. Put on one zero, their energies agreed within 0.13 meV per atom in nine of ten, but about one magnetic run in fifty ended in another state."}, "notes": ["A learned potential took the relaxation's first steps, and DFT finished it. No distortion of lower symmetry was looked for, except any that an order of spins or orbitals brings, so the crystal may be unstable against one.", "The hull is built from a list of measured and predicted phases of these elements, in the same method. Most of those were relaxed by a learned potential and then loosely by DFT, which in a few left the potential's cell as it was.", "The energies of the metals with a U, and of O₂, F₂ and Cl₂, each have a shift that is fitted to measured formation enthalpies.", "A label such as F1 counts that element's sites, in the structure's order.", "The formation energy is relative to fcc Ag, Cu's fitted energy, hcp Mg and F₂'s fitted energy.", "Our list of phases has no other structure of this formula, so none was compared.", "Its gap is called direct or indirect in the zone of the magnetic cell, which is twice as large as the crystal's primitive cell and folds its bands.", "r²SCAN+U can choose the wrong magnetic order, or give one to a crystal that really has none.", "Where Cu is beyond divalent, the gap and the moments can be false: r²SCAN with a U gave both to LaCuO₃, whose films are paramagnetic metals (Wang et al., arXiv:2504.07369, 2025).", "With a U, an order of the d orbitals can distort a crystal far more than it really does."], "caution": "Some of these results are doubtful; see the notes after them.", "values": {"formation_energy_eV_per_atom": -2.319, "energy_above_hull_meV_per_atom": 38, "band_gap_eV": 0.94, "gap_is_direct": false, "least_direct_gap_eV": 0.95, "density_g_per_cm3": 4.58, "volume_Å3_per_atom": 12.48, "magnetic_order": "antiferromagnetic", "kind_of_order_is_decided_in_this_method": true, "net_moment_μB_per_formula_unit": 0.0, "dimensions_of_bonding": 3, "is_polar": false, "nearest_neighbours_Å": {"Cu–F": 1.9, "Mg–F": 1.97, "Ag–F": 2.07}, "neighbours": {"Ag": "6 F (2 at 2.07, 2 at 2.24 and 2 at 2.49 Å) [AgF₆ octahedron, uneven bonds, angles 87 to 93°]", "Cu": "6 F (2 at 1.90, 2 at 1.94 and 2 at 2.23 Å) [CuF₆ octahedron, uneven bonds, angles 80 to 99°]", "Mg": "6 F (2 at 1.97, 2 at 1.98 and 2 at 2.00 Å) [MgF₆ octahedron, angles 80 to 96°]", "F1": "1 Cu at 1.94 Å, 1 Mg at 2.00 Å and 1 Ag at 2.24 Å", "F2": "1 Mg at 1.98 Å, 1 Ag at 2.07 Å and 1 Cu at 2.23 Å", "F3": "1 Cu at 1.90 Å, 1 Mg at 1.97 Å and 1 Ag at 2.49 Å"}, "shortest_distances_of_other_pairs_Å": {"Cu–Mg": 3.0, "Ag–Mg": 3.66, "Ag–Cu": 3.73}, "lowest_mixture_of_other_formulas": [{"formula": "AgF2", "space_group": "Pbca", "share_of_atoms": 0.333, "formation_energy_eV_per_atom": -1.342, "structure_is_from": "the Materials Project"}, {"formula": "CuF2", "space_group": "P2_1/c", "share_of_atoms": 0.333, "formation_energy_eV_per_atom": -1.878, "structure_is_from": "the Materials Project"}, {"formula": "MgF2", "space_group": "P4_2/mnm", "share_of_atoms": 0.333, "formation_energy_eV_per_atom": -3.849, "structure_is_from": "the Materials Project"}], "energy_above_that_mixture_meV_per_atom": 38}, "structure": {"cell": {"a": 5.374, "b": 8.861, "c": 9.452, "beta": 93.55}, "sites": [["Ag", "4a", 0, 0, 0], ["Cu", "4e", 0, 0.3457, 0.25], ["Mg", "4e", 0, 0.6839, 0.25], ["F", "8f", 0.1476, 0.4896, 0.8618], ["F", "8f", 0.161, 0.159, 0.8737], ["F", "8f", 0.1915, 0.1964, 0.352]], "relaxed_in": "r²SCAN+U (U = 3 eV on Cu)", "before_relaxation": {"source": "a calculated one from the Alexandria database", "space_group": "P-31c", "cell": {"a": 5.255, "c": 9.913}, "sites": [["Ag", "2b", 0, 0, 0], ["Cu", "2c", "1/3", "2/3", 0.25], ["Mg", "2d", "2/3", "1/3", 0.25], ["F", "12i", 0.0064, 0.3639, 0.1421]]}}, "notes_on_the_results": {"notes": ["The crystal's relaxation began in space group P-31c with 18 atoms in the primitive cell, and didn't keep that symmetry.", "Occupations of the d shells' natural orbitals, out of 1 for each spin, with U = 3 eV on Cu: Cu, majority 1.00 × 2, 0.99 × 3 and minority 1.00 × 3, 0.96, 0.22.", "The electrons with a U may settle in several states, and this is the lowest that a search found in this cell. The orbitals with a U have less symmetry than the starting structure, and the atoms were free to follow.", "The crystal has moments on Ag, which has no U, and in our tests on such compounds the gap in r²SCAN+U was typically a third of HSE06's."]}, "run_times": {"relaxation_and_ground_state": ["The learned potential PET-MAD, first guess at the structure, which DFT may not use (18 atoms): 16 s on 4 vCPUs (AMD EPYC).", "r²SCAN+U single point (18 atoms, 48 k-points, spin-polarised): 27 s on 4 vCPUs (AMD EPYC).", "r²SCAN+U search for the lowest filling of the orbitals, 3 runs (spin-polarised, light settings): from 42 s (36 atoms, 8 k-points) to 3.2 min (18 atoms, 12 k-points) on 4 vCPUs (AMD EPYC), summing to 5.8 min.", "r²SCAN+U single point, 8 runs (18 atoms): from 14 s (108 k-points, light settings) to 52 s (48 k-points, spin-polarised) on 4 vCPUs (AMD EPYC), summing to 4.0 min.", "r²SCAN+U single point, 18 runs (spin-polarised): from 9 s (36 atoms, 12 k-points, light settings) to 2.4 min (36 atoms, 96 k-points) on 16 vCPUs (AMD EPYC), summing to 10 min.", "r²SCAN+U relaxation, 3 runs (18 atoms, spin-polarised): from 32 s (108 k-points, 9 steps) to 2.3 min (256 k-points, 12 steps) on 16 vCPUs (AMD EPYC), summing to 3.7 min.", "r²SCAN+U single point with band energies, 3 runs (36 atoms, 96 k-points, spin-polarised): from 53 s (bands at 37 k-points) to 1.7 min (bands at 162 k-points) on 16 vCPUs (AMD EPYC), summing to 4.1 min.", "Together these used 5.6 vCPU-hours."]}}